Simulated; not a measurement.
{"formula": "As2SeS2", "space_group": "P2_1/c", "property": "point defect", "of": {"defect": "F on S's site", "site": ["S", "4e", 0.3688, 0.6313, 0.3831]}, "method": {"name": "r²SCAN+rVV10 supercell at one k-point, searched from several starting structures in PBEsol, corrected for its size, and set against HSE06's band edges", "program": "VASP 6.6.1, with our DFT code for the band edges and the permittivity, and pydefect 0.10.1 for the correction", "known_error": "Twenty donors' levels were 0.15 eV from measured ones on average, but the seven deeper than 0.1 eV were 0.4 off and the worst 1.4; formation energies were 0.5 eV off for Schottky and Frenkel pairs, nearly all in halides, and a like calculation of neutral oxygen vacancies was 0.8 eV off."}, "notes": ["Charges from +1 to −1 were calculated, in a supercell of 60 atoms whose images lie 9.5 Å apart. There, at one mean-value k-point, away from Γ, VASP relaxed twelve defect structures with PBEsol, and then, with r²SCAN+rVV10, the best at each charge that the defect held. A relaxation stops, often at its first step in the second functional, once it is predicted to gain under 4 meV more in the first or 8 meV in the second, and that gain is counted. One that runs out of steps may have up to 50 meV left. The size correction (after Kumagai and Oba) uses a static permittivity of 7.8 to 15.4 by axis. Of two sites it is on the one that is lowest at a charge of +1, by 0.30 eV in PBEsol. Its other charges were started only there, and on another site its levels may differ.", "Only the nearest neighbours are listed, so longer bonds may be left out.", "The remaining notes are on the crystal's structure and ground state.", "The gap in r²SCAN+rVV10 is typically 20 to 30% too narrow, by our tests."], "caution": "The crystal's structure or ground state is in some doubt; see the notes after the results.", "structure": {"cell": {"a": 4.483, "b": 9.458, "c": 11.921, "beta": 107.48}, "sites": [["As", "4e", 0.053, 0.1288, 0.2785], ["As", "4e", 0.2881, 0.673, 0.9833], ["Se", "4e", 0.1802, 0.0825, 0.6633], ["S", "4e", 0.0602, 0.7044, 0.5987], ["S", "4e", 0.3688, 0.6313, 0.3831]], "relaxed_in": "r²SCAN+rVV10", "starting_structure": "a calculated one from the Alexandria database"}, "values": {"host_band_gap_eV": 1.79, "stable_charges": [1, -1], "further_charges_may_be_stable": true, "transition_levels": [{"charges": "+1/-1", "above_valence_band_eV": 1.19, "below_conduction_band_eV": 0.61}], "formation_energy_with_fermi_level_at_valence_band_top_eV": {"+1": -0.09, "0": 1.1, "-1": 2.29}, "formation_energy_with_fermi_level_in_mid_gap_eV": 0.81, "growth_for_these_energies": {"favours_the_defect": "most", "chemical_potentials_from_elements_at_0_K_eV": {"F": -3.02, "S": -0.21}, "in_equilibrium_with": ["the phases into which the crystal would decompose, in its place", "solid As₂S₃ from the Materials Project", "solid AsF₃ from the Materials Project", "solid As₄S₄ from the Materials Project"]}, "capture_of_a_carrier": {"charge_before": -1, "captures": "hole", "zero_phonon_line_eV": 1.18, "relaxation_energy_eV": 0.44, "mean_phonon_energy_meV": 15, "huang_rhys_factor": 29.2, "classical_barrier_to_nonradiative_capture_eV": 0.31, "emission_peak_if_radiative_eV": 0.74, "emission_width_at_300_K_eV": 0.36}}, "ground_state": {"method": "r²SCAN+rVV10", "program": "our DFT code", "energy_above_hull_meV_per_atom": 20, "magnetic_order": "none"}, "notes_on_the_results": {"notes": ["Aligned by the mean electrostatic potential, HSE06's valence-band top lies 0.31 eV below r²SCAN+rVV10's, and its conduction-band bottom 0.25 eV above r²SCAN+rVV10's, whose gap is 1.23 eV with the supercell's settings. Unless it is said below, a deep level stays put while those edges move, so its depth changes by that edge's shift.", "The level (+1/−1) takes more than one electron at once, but there the charge 0 lies 0.01 eV higher, so near that a negative U isn't shown.", "At a charge of +1, it has 1 As at 1.79 Å, where S had 2 As at 2.26 to 2.29 Å (of which 1 As is now 2.98 Å away), and lies 0.5 Å off the site. At a charge of −1, it has 1 As at 1.80 Å, where S had 2 As at 2.26 to 2.29 Å (of which 1 As is now 3.07 Å away), and lies 0.7 Å off the site.", "These energies put the crystal 12 meV per atom above its competing phases of other formulas, which is within the functional's error, so it is taken as level with them, which narrows the chemical potentials' range or fixes them.", "At a charge of −1 the defect can capture a hole from the valence-band top, which frees 1.18 eV. The atoms then move, by 5.6 amu^½ Å in mass-weighted distance, and give 0.44 eV to phonons, so the emission peaks at 0.74 eV. Of that relaxation, 0.03 eV is the correction for the cell's size, mostly for the ions' polarisation beyond it. The motion and its forces are only those within the cell. By the forces that set off that motion, the phonons' mean energy is 15 meV, and so the Huang–Rhys factor is 29. That makes the band 0.19 eV wide at half its height in the cold, and 0.36 eV at 300 K. The two states' parabolas cross 0.31 eV up, which is the classical barrier to capture without light. Any error in HSE06's gap passes into these energies. This capture is at the level (0/−1), 1.18 eV above the valence-band top and 0.61 eV below the conduction-band bottom. That isn't among the levels above, since the state at a charge of 0 misses being stable by 0.01 eV where it comes nearest. In that state, with one unpaired electron and 65% of the atoms' spin on one As and one Se, it has 1 As at 1.80 Å, where S had 2 As at 2.26 to 2.29 Å (of which 1 As is now 2.96 Å away), and lies 0.7 Å off the site. Stiff modes rule the phonons' mean energy, so the Huang–Rhys factor is a lower bound. In our tests in GaN, this method's emission peaks were 0.15 to 0.9 eV too low.", "F₂ is taken as no richer than at 1000 K and 1 bar, and all else is at 0 K. With the Fermi level less than 0.09 eV above the valence-band top its energy is below zero, so it would form until it had pushed the Fermi level back.", "The remaining notes are on the crystal's structure and ground state.", "The crystal lies 20 meV per atom above another structure of this formula, one from our own calculations in space group P2_1/c too but with its atoms arranged differently."]}, "run_times": {"this_property": ["Our DFT code, r²SCAN single point, 2 runs (20 atoms): 12 s (20 k-points) and 32 s (84 k-points) on 4 vCPUs (Intel Xeon 6975P-C).", "Our DFT code, r²SCAN single point with band energies, 2 runs (20 atoms, 20 k-points): 24 s (bands at 19 k-points) and 32 s (bands at 63 k-points) on 4 vCPUs.", "Our DFT code, r²SCAN single point with band energies (20 atoms, 48 k-points, bands at 4 k-points): 7 s on 16 vCPUs (AMD EPYC).", "Our DFT code, HSE06 single point with band energies (20 atoms, 45 k-points, bands at 2 k-points): 4.6 min on 32 vCPUs (AMD EPYC).", "Our DFT code, r²SCAN DFPT Γ-point phonons, permittivity and Born charges with their ground state (20 atoms, 48 k-points, further k-points of its own for the field's response): 8 s on one H100 GPU.", "pydefect, finite-size charge corrections, 12 runs: 2 to 3 s each on 4 vCPUs, summing to 25 s.", "Its runs, timed or not, include those on the perfect crystal, and any on an element, but not those behind its hull of competing phases."]}}